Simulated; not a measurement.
{"formula": "CaHfWO6", "space_group": "P-31c", "property": "effective masses", "method": {"name": "r²SCAN without spin–orbit coupling or phonons, as the bare bands' conductivity masses, averaged over each edge's carriers at 300 K", "program": "The DFT code and BoltzTraP2 26.3.1", "known_error": "We have no test on bands as narrow as its holes', whose masses depend strongly on the functional, and whose real carriers often hop as small polarons, while in our tests the electrons' masses of 12 semiconductors were 8% off HSE06's."}, "notes": ["A carrier's mass is the harmonic mean over directions.", "The distance to the next band is the least at one k-point, among the states within 0.1 eV of the edge.", "Spin–orbit coupling on its heavy atoms can change the masses markedly.", "The remaining notes are on the crystal's structure and ground state.", "In a wide-gap oxide of Ti, V, Nb, Ta, Mo or W, the gap in r²SCAN is typically 0 to 15% below the measured edge of absorption, by our tests."], "structure": {"cell": {"a": 5.313, "c": 9.839}, "sites": [["Ca", "2b", 0, 0, 0], ["Hf", "2c", "1/3", "2/3", 0.25], ["W", "2d", "2/3", "1/3", 0.25], ["O", "12i", 0.0215, 0.3786, 0.6412]], "relaxed_in": "r²SCAN", "starting_structure": "a calculated one from the Alexandria database"}, "values": {"electron_mass_mₑ": 2.8, "electron_masses_by_direction_mₑ": {"in the ab plane": 2.4, "along c": 4.2}, "electron_density_of_states_mass_mₑ": 2.7, "effective_density_of_conduction_states_at_300_K_per_cm3": 1.1e+20, "conduction_bottom_at": "Γ", "distance_to_the_next_conduction_band_eV": 0.03, "hole_mass_mₑ": 4.8, "hole_masses_by_direction_mₑ": {"in the ab plane": 4.6, "along c": 5.4}, "hole_density_of_states_mass_mₑ": 10, "effective_density_of_valence_states_at_300_K_per_cm3": 8.5e+20, "valence_top_at": "M", "distance_to_the_next_valence_band_eV": 0.0}, "ground_state": {"method": "r²SCAN", "program": "dft", "energy_above_hull_meV_per_atom": 106, "magnetic_order": "none"}, "run_times": {"this_property": ["r²SCAN single point with band energies, 2 runs (18 atoms, 48 k-points): 19 s (bands at 21 k-points) and 20 s (bands at 40 k-points) on 4 vCPUs (AMD EPYC).", "r²SCAN single point with band energies, 3 runs (18 atoms, 48 k-points): from 21 s (bands at 218 k-points) to 33 s (bands at 320 k-points) on 16 vCPUs (AMD EPYC), summing to 84 s.", "BoltzTraP2, band interpolation and Boltzmann transport (18 atoms, 14 bands, 243 irreducible k-points): 10 s on 4 vCPUs (AMD EPYC).", "Together these used 26 vCPU-minutes."]}}